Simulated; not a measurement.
{"material": "TaPd₂ on diamond(110)", "family": "contacts to diamond", "design": {"semiconductor": "diamond", "face": "(110)", "contact": "TaPd2", "termination": null}, "name": "TaPd₂ on diamond(110)", "semiconductor": "diamond", "semiconductor_face": "(110)", "contact": "TaPd2", "contact_structure": "relaxed from COD 1523675", "contact_space_group": "Immm", "spin": "none, so any magnetic order is left out", "terminating_element": null, "segregated_element": null, "method": "Periodic cells of alternating semiconductor and contact, each with two interfaces and its own orientation of the contact, which takes the strain. The learned potential PET-MAD chose each cell's endings and arrangement. Our DFT code then relaxed all but the semiconductor's middle in r²SCAN (PAW, 480 eV). A barrier joins r²SCAN's Fermi level to the bulk's HSE06 band edges through the electrostatic potential in that middle, with spin–orbit coupling in the valence edge. It and the interface energy are means of the cell's two interfaces. The interface energy is against the bulk semiconductor and the strained contact, whose strain energy is the learned potential's, at the chemical potentials given, which are in the middle of any range that is left free, and against the pure element for any added atoms. That with no reservoir has each cell at the potentials that favour it least, of those that the two crystals allow. A relaxation has settled once its forces are under 0.12 eV/Å and the next step promises under 0.03 eV, or once they are under 0.35 eV/Å and two steps have gained under 0.03 eV.", "check_against_measurements": {"summary": "This method failed its comparison with measurements on such contacts. Against published hole barriers of 38 contacts on bare or terminated diamond, it was 0.62 eV off (root mean square), and 0.31 eV too high on average. The difference between two contacts or terminations was 0.66 eV off, which ties with the 0.67 eV of predicting none. Compounds and interface energies are unchecked. That comparison came before terminated faces were made to keep their order, and a rerun of most of those cases was no better. The calculated gap is 5.30 eV, against a measured 5.47 (as quoted by Baumann and Nemanich, Journal of Applied Physics 83, 2072, 1998). So these values are this method's, and aren't known to be a real contact's.", "properties": {}}, "notes": ["every interface is clean and at 0 K; the search lets the outer 3 to 4 Å of each crystal mix, which for a reactive metal can take up most or all of the contact, as that may be only 11 Å thick", "the search is short and can miss the lowest arrangement, and the barriers have no image lowering or band bending", "the k-mesh is shifted to leave out the zone's centre, so states at a band's very edge aren't sampled; a negative barrier means that the Fermi level lies in the band, and its size is rough", "VASP supplied the band edges' small steps from the k-mesh to the true extrema, and the spin–orbit shift"], "caution": "Some of these results are doubtful; see the notes after them.", "electron_barrier_eV": 4.22, "hole_barrier_eV": 1.08, "hse06_band_gap_eV": 5.3, "interface_energy_J_per_m2": 4.19, "interface_energy_with_no_reservoir_J_per_m2": 4.19, "values_are": "means over the cells", "cells_without_a_result": 0, "barrier_standard_error_eV": 0.1, "barrier_standard_error_is": "from these cells' scatter", "chemical_potentials_against_the_elements_eV": {"C": 0.0, "Ta": -0.7, "Pd": -0.35}, "cells": [{"contact_face": "(103)", "contact_strains_percent": [0.1, -3.3], "area_angstrom2": 44.8, "formula": "C120Pd28Ta14", "electron_barrier_eV": 4.12, "hole_barrier_eV": 1.18, "interface_energy_J_per_m2": 4.15, "k_mesh": [4, 4, 1], "largest_force_eV_per_angstrom": 0.32, "relaxation_settled": true, "thickest_mixed_layer_angstrom": 0.0, "contact_atoms": 42, "contact_atoms_over_3.6_angstrom_from_the_semiconductors": 30, "structure_from_the_learned_potential": {"lattice_angstrom": [[-5.035, 3.561, 0.0], [-2.518, -7.121, 0.0], [-1.673, -1.71, 30.013]], "species": ["Pd", "Ta", "Pd", "Ta", "Pd", "Pd", "Pd", "Pd", "Pd", "Ta", "Ta", "Pd", "C", "C", "C", "C", "C", "C", "C", "C", "C", "C", "C", "C", "C", "C", "C", "C", "C", "C", "C", "C", "C", "C", "C", "C", "C", "C", "C", "C", "C", "C", "C", "C", "C", "C", "C", "C", "C", "C", "C", "C", "C", "C", "C", "C", "C", "C", "C", "C", "C", "C", "C", "C", "C", "C", "C", "C", "C", "C", "C", "C", "C", "C", "C", "C", "C", "C", "C", "C", "C", "C", "C", "C", "C", "C", "C", "C", "C", "C", "C", "C", "C", "C", "C", "C", "C", "C", "C", "C", "C", "C", "C", "C", "C", "C", "C", "C", "C", "C", "C", "C", "C", "C", "C", "C", "C", "C", "C", "C", "C", "C", "C", "C", "C", "C", "C", "C", "C", "C", "C", "C", "Pd", "Ta", "Pd", "Pd", "Ta", "Pd", "Pd", "Pd", "Ta", "Pd", "Ta", "Pd", "Pd", "Pd", "Ta", "Ta", "Pd", "Pd", "Pd", "Pd", "Ta", "Ta", "Pd", "Pd", "Pd", "Pd", "Ta", "Ta", "Pd", "Pd"], "cartesian_positions_angstrom": [[-2.818, -5.595, -10.921], [-5.35, -0.863, -10.909], [-1.517, -2.042, -10.889], [-4.089, 2.721, -10.927], [-4.12, -3.216, -10.877], [-2.852, 0.347, -10.884], [-5.797, -2.595, -8.827], [-2.231, -3.787, -8.872], [-0.636, -0.253, -8.87], [-4.642, -5.132, -8.812], [-3.196, -1.396, -8.782], [-4.654, 0.74, -8.675], [-3.792, 1.813, -6.92], [-6.275, -1.728, -6.915], [-2.518, -4.514, -6.91], [-5.004, -0.914, -6.897], [-5.07, 2.613, -6.898], [-3.787, -5.317, -6.867], [-5.054, -4.47, -6.86], [-2.522, -0.947, -6.816], [-1.28, -1.732, -6.829], [-3.773, -1.752, -6.809], [-2.523, -7.102, -5.695], [-3.779, 0.89, -5.67], [-6.296, -2.676, -5.692], [-5.028, 0.018, -5.67], [-2.519, 0.03, -5.664], [-2.52, -3.563, -5.684], [-1.26, -2.709, -5.682], [-1.26, 0.885, -5.67], [-5.05, -3.547, -5.669], [-3.784, -2.7, -5.655], [-3.778, -5.345, -4.406], [-3.777, 1.785, -4.406], [-5.033, 2.672, -4.412], [-2.521, -4.457, -4.41], [-5.033, -0.9, -4.404], [-1.259, -1.779, -4.406], [-6.299, -1.781, -4.412], [-2.516, -0.883, -4.402], [-5.038, -4.45, -4.403], [-3.77, -1.786, -4.395], [-2.518, 0.0, -3.147], [-3.777, -2.67, -3.147], [-5.036, -3.561, -3.147], [-3.777, 0.89, -3.147], [0.0, 0.0, -3.147], [-1.259, -2.67, -3.147], [-2.518, -3.561, -3.147], [-1.259, 0.89, -3.147], [-5.036, 0.0, -3.147], [-6.294, -2.67, -3.147], [-3.777, -5.341, -1.888], [-2.518, -0.89, -1.888], [-3.777, -1.78, -1.888], [-5.036, -4.451, -1.888], [-6.294, -1.78, -1.888], [-5.036, 2.67, -1.888], [-1.259, -1.78, -1.888], [-2.518, -4.451, -1.888], [-3.777, 1.78, -1.888], [-5.036, -0.89, -1.888], [-2.518, -3.561, -0.629], [-1.259, 0.89, -0.629], [-2.518, 0.0, -0.629], [-3.777, -2.67, -0.629], [-5.036, 0.0, -0.629], [-6.294, -2.67, -0.629], [0.0, 0.0, -0.629], [-1.259, -2.67, -0.629], [-5.036, -3.561, -0.629], [-3.777, 0.89, -0.629], [-1.259, -1.78, 0.629], [-2.518, -4.451, 0.629], [-3.777, -5.341, 0.629], [-2.518, -0.89, 0.629], [-3.777, 1.78, 0.629], [-5.036, -0.89, 0.629], [-6.294, -1.78, 0.629], [-5.036, 2.67, 0.629], [-3.777, -1.78, 0.629], [-5.036, -4.451, 0.629], [0.0, 0.0, 1.888], [-1.259, -2.67, 1.888], [-2.518, -3.561, 1.888], [-1.259, 0.89, 1.888], [-5.036, -3.561, 1.888], [-3.777, 0.89, 1.888], [-5.036, 0.0, 1.888], [-6.294, -2.67, 1.888], [-2.518, 0.0, 1.888], [-3.777, -2.67, 1.888], [-6.294, -1.78, 3.147], [-5.036, 2.67, 3.147], [-1.259, -1.78, 3.147], [-2.518, -4.451, 3.147], [-3.777, -1.78, 3.147], [-5.036, -4.451, 3.147], [-3.777, 1.78, 3.147], [-5.036, -0.89, 3.147], [-3.777, -5.341, 3.147], [-2.518, -0.89, 3.147], [-3.787, 0.898, 4.4], [-5.03, -3.561, 4.402], [-6.294, -2.672, 4.398], [-5.038, -0.005, 4.398], [-2.52, -3.562, 4.409], [-2.523, -7.112, 4.406], [-2.523, 0.014, 4.402], [-1.261, -2.676, 4.402], [-1.26, 0.895, 4.415], [-3.776, -2.675, 4.404], [-3.777, 1.817, 5.654], [-5.025, -4.468, 5.659], [-5.04, 2.681, 5.678], [-6.293, -1.777, 5.665], [-5.036, -0.918, 5.661], [-1.259, -1.741, 5.674], [-2.507, -4.47, 5.689], [-3.774, -5.325, 5.692], [-2.527, -0.909, 5.664], [-3.776, -1.778, 5.672], [-3.784, 0.85, 6.791], [-5.034, 0.052, 6.817], [-1.24, -2.725, 6.82], [-5.023, -3.547, 6.845], [-6.286, -2.705, 6.86], [-2.491, -3.506, 6.892], [-2.555, 0.022, 6.893], [-2.524, -7.063, 6.91], [-1.287, 0.832, 6.902], [-3.769, -2.712, 6.915], [-2.932, -1.724, 8.707], [-4.298, 0.473, 8.778], [-0.313, -0.731, 8.849], [-1.847, -4.24, 8.853], [-5.452, -2.963, 8.816], [-4.239, -5.47, 8.849], [-4.713, -1.285, 10.868], [-3.431, 2.275, 10.872], [-3.452, -3.651, 10.905], [-0.984, -2.459, 10.875], [-2.199, -0.089, 10.917], [-2.222, -6.035, 10.901], [-2.762, -1.896, 12.938], [-4.023, -5.466, 12.946], [-5.274, 2.837, 12.955], [-6.549, -0.716, 12.943], [-4.04, 0.477, 12.94], [-5.288, -3.079, 12.951], [-5.861, 1.037, 15.001], [-7.118, -2.515, 14.998], [-3.353, 2.233, 14.997], [-4.611, -1.329, 15.0], [-2.098, -0.137, 15.003], [-3.358, -3.691, 15.003], [-3.929, 0.43, 17.047], [-5.179, -3.135, 17.066], [-3.947, -5.492, 17.044], [-2.676, -1.941, 17.052], [-5.193, 2.819, 17.057], [-6.456, -0.76, 17.066]]}, "structure_relaxed_in_r2scan": {"lattice_angstrom": [[-5.035, 3.561, 0.0], [-2.518, -7.121, 0.0], [-1.679, -1.717, 30.056]], "species": ["Pd", "Ta", "Pd", "Ta", "Pd", "Pd", "Pd", "Pd", "Pd", "Ta", "Ta", "Pd", "C", "C", "C", "C", "C", "C", "C", "C", "C", "C", "C", "C", "C", "C", "C", "C", "C", "C", "C", "C", "C", "C", "C", "C", "C", "C", "C", "C", "C", "C", "C", "C", "C", "C", "C", "C", "C", "C", "C", "C", "C", "C", "C", "C", "C", "C", "C", "C", "C", "C", "C", "C", "C", "C", "C", "C", "C", "C", "C", "C", "C", "C", "C", "C", "C", "C", "C", "C", "C", "C", "C", "C", "C", "C", "C", "C", "C", "C", "C", "C", "C", "C", "C", "C", "C", "C", "C", "C", "C", "C", "C", "C", "C", "C", "C", "C", "C", "C", "C", "C", "C", "C", "C", "C", "C", "C", "C", "C", "C", "C", "C", "C", "C", "C", "C", "C", "C", "C", "C", "C", "Pd", "Ta", "Pd", "Pd", "Ta", "Pd", "Pd", "Pd", "Ta", "Pd", "Ta", "Pd", "Pd", "Pd", "Ta", "Ta", "Pd", "Pd", "Pd", "Pd", "Ta", "Ta", "Pd", "Pd", "Pd", "Pd", "Ta", "Ta", "Pd", "Pd"], "cartesian_positions_angstrom": [[-2.829, -5.582, -10.95], [-5.364, -0.857, -10.925], [-1.526, -2.023, -10.933], [-4.094, 2.754, -10.906], [-4.149, -3.183, -10.937], [-2.881, 0.363, -10.867], [-5.777, -2.616, -8.802], [-2.214, -3.789, -8.892], [-0.677, -0.241, -8.829], [-4.611, -5.085, -8.832], [-3.207, -1.458, -8.793], [-4.596, 0.702, -8.64], [-3.795, 1.812, -6.877], [-6.274, -1.713, -6.896], [-2.516, -4.498, -6.899], [-5.002, -0.904, -6.872], [-5.056, 2.613, -6.872], [-3.775, -5.298, -6.855], [-5.063, -4.47, -6.855], [-2.503, -0.941, -6.82], [-1.264, -1.73, -6.801], [-3.773, -1.742, -6.808], [-2.52, -7.091, -5.686], [-3.772, 0.886, -5.669], [-6.294, -2.672, -5.688], [-5.028, 0.025, -5.668], [-2.512, 0.03, -5.664], [-2.519, -3.556, -5.682], [-1.258, -2.705, -5.669], [-1.257, 0.891, -5.669], [-5.045, -3.543, -5.667], [-3.777, -2.693, -5.66], [-3.772, -5.335, -4.399], [-3.771, 1.786, -4.405], [-5.03, 2.668, -4.412], [-2.514, -4.449, -4.414], [-5.035, -0.888, -4.411], [-1.262, -1.772, -4.403], [-6.295, -1.775, -4.407], [-2.521, -0.887, -4.403], [-5.034, -4.448, -4.403], [-3.781, -1.784, -4.397], [-2.518, 0.0, -3.147], [-3.777, -2.67, -3.147], [-5.036, -3.561, -3.147], [-3.777, 0.89, -3.147], [0.0, 0.0, -3.147], [-1.259, -2.67, -3.147], [-2.518, -3.561, -3.147], [-1.259, 0.89, -3.147], [-5.036, 0.0, -3.147], [-6.294, -2.67, -3.147], [-3.777, -5.341, -1.888], [-2.518, -0.89, -1.888], [-3.777, -1.78, -1.888], [-5.036, -4.451, -1.888], [-6.294, -1.78, -1.888], [-5.036, 2.67, -1.888], [-1.259, -1.78, -1.888], [-2.518, -4.451, -1.888], [-3.777, 1.78, -1.888], [-5.036, -0.89, -1.888], [-2.518, -3.561, -0.629], [-1.259, 0.89, -0.629], [-2.518, 0.0, -0.629], [-3.777, -2.67, -0.629], [-5.036, 0.0, -0.629], [-6.294, -2.67, -0.629], [0.0, 0.0, -0.629], [-1.259, -2.67, -0.629], [-5.036, -3.561, -0.629], [-3.777, 0.89, -0.629], [-1.259, -1.78, 0.629], [-2.518, -4.451, 0.629], [-3.777, -5.341, 0.629], [-2.518, -0.89, 0.629], [-3.777, 1.78, 0.629], [-5.036, -0.89, 0.629], [-6.294, -1.78, 0.629], [-5.036, 2.67, 0.629], [-3.777, -1.78, 0.629], [-5.036, -4.451, 0.629], [0.0, 0.0, 1.888], [-1.259, -2.67, 1.888], [-2.518, -3.561, 1.888], [-1.259, 0.89, 1.888], [-5.036, -3.561, 1.888], [-3.777, 0.89, 1.888], [-5.036, 0.0, 1.888], [-6.294, -2.67, 1.888], [-2.518, 0.0, 1.888], [-3.777, -2.67, 1.888], [-6.294, -1.78, 3.147], [-5.036, 2.67, 3.147], [-1.259, -1.78, 3.147], [-2.518, -4.451, 3.147], [-3.777, -1.78, 3.147], [-5.036, -4.451, 3.147], [-3.777, 1.78, 3.147], [-5.036, -0.89, 3.147], [-3.777, -5.341, 3.147], [-2.518, -0.89, 3.147], [-3.781, 0.903, 4.403], [-5.028, -3.565, 4.404], [-6.291, -2.677, 4.4], [-5.034, -0.003, 4.403], [-2.512, -3.559, 4.415], [-2.521, -7.115, 4.41], [-2.524, 0.008, 4.406], [-1.252, -2.67, 4.408], [-1.261, 0.889, 4.409], [-3.772, -2.676, 4.407], [-3.776, 1.813, 5.666], [-5.021, -4.466, 5.672], [-5.038, 2.672, 5.678], [-6.287, -1.78, 5.669], [-5.034, -0.917, 5.666], [-1.264, -1.74, 5.674], [-2.506, -4.481, 5.691], [-3.77, -5.337, 5.692], [-2.524, -0.903, 5.666], [-3.773, -1.773, 5.67], [-3.78, 0.856, 6.811], [-5.046, 0.054, 6.818], [-1.247, -2.715, 6.806], [-5.009, -3.539, 6.858], [-6.295, -2.709, 6.858], [-2.492, -3.498, 6.875], [-2.551, 0.022, 6.871], [-2.516, -7.073, 6.899], [-1.275, 0.824, 6.9], [-3.757, -2.703, 6.879], [-2.963, -1.611, 8.649], [-4.362, 0.541, 8.794], [-0.309, -0.683, 8.883], [-1.853, -4.239, 8.825], [-5.461, -2.945, 8.838], [-4.302, -5.418, 8.813], [-4.679, -1.276, 10.873], [-3.413, 2.27, 10.937], [-3.465, -3.67, 10.906], [-1.001, -2.451, 10.927], [-2.194, -0.055, 10.928], [-2.212, -6.017, 10.948], [-2.768, -1.892, 12.947], [-4.023, -5.466, 12.968], [-5.275, 2.845, 12.983], [-6.556, -0.707, 12.978], [-4.046, 0.474, 12.989], [-5.287, -3.067, 12.991], [-5.875, 1.048, 15.02], [-7.123, -2.5, 15.023], [-3.361, 2.244, 15.026], [-4.618, -1.317, 15.028], [-2.112, -0.133, 15.032], [-3.362, -3.682, 15.035], [-3.949, 0.435, 17.064], [-5.191, -3.108, 17.066], [-3.962, -5.478, 17.072], [-2.682, -1.926, 17.076], [-5.215, 2.833, 17.088], [-6.469, -0.741, 17.108]]}}, {"contact_face": "(101)", "contact_strains_percent": [4.5, 0.4], "area_angstrom2": 53.8, "formula": "C169Pd30Ta15", "electron_barrier_eV": 4.32, "hole_barrier_eV": 0.97, "interface_energy_J_per_m2": 4.23, "rough_electron_barriers_at_the_semiconductors_upper_and_lower_faces_from_the_field_in_its_middle_eV": [4.27, 4.38], "k_mesh": [6, 4, 1], "largest_force_eV_per_angstrom": 0.287, "relaxation_settled": false, "thickest_mixed_layer_angstrom": 0.0, "contact_atoms": 45, "contact_atoms_over_3.6_angstrom_from_the_semiconductors": 26, "structure_from_the_learned_potential": {"lattice_angstrom": [[5.035, 0.0, 0.0], [0.0, 10.682, 0.0], [1.24, 4.907, 31.445]], "species": ["Pd", "Pd", "Pd", "Pd", "Pd", "Pd", "Ta", "Ta", "Ta", "Pd", "Pd", "Pd", "C", "C", "C", "C", "C", "C", "C", "C", "C", "C", "C", "C", "C", "C", "C", "C", "C", "C", "C", "C", "C", "C", "C", "C", "C", "C", "C", "C", "C", "C", "C", "C", "C", "C", "C", "C", "C", "C", "C", "C", "C", "C", "C", "C", "C", "C", "C", "C", "C", "C", "C", "C", "C", "C", "C", "C", "C", "C", "C", "C", "C", "C", "C", "C", "C", "C", "C", "C", "C", "C", "C", "C", "C", "C", "C", "C", "C", "C", "C", "C", "C", "C", "C", "C", "C", "C", "C", "C", "C", "C", "C", "C", "C", "C", "C", "C", "C", "C", "C", "C", "C", "C", "C", "C", "C", "C", "C", "C", "C", "C", "C", "C", "C", "C", "C", "C", "C", "C", "C", "C", "C", "C", "C", "C", "C", "C", "C", "C", "C", "C", "C", "C", "C", "C", "C", "C", "C", "C", "C", "C", "C", "C", "C", "C", "C", "C", "C", "C", "C", "C", "C", "C", "C", "C", "C", "C", "C", "C", "C", "C", "C", "C", "C", "C", "C", "C", "C", "C", "C", "Pd", "Pd", "Pd", "Ta", "Ta", "Ta", "Pd", "Pd", "Pd", "Pd", "Pd", "Pd", "Ta", "Ta", "Ta", "Pd", "Pd", "Pd", "Pd", "Pd", "Pd", "Ta", "Ta", "Ta", "Pd", "Pd", "Pd", "Pd", "Pd", "Pd", "Ta", "Ta", "Ta"], "cartesian_positions_angstrom": [[1.362, 10.624, -10.943], [3.151, 3.486, -10.905], [4.791, 7.022, -10.863], [3.783, 9.541, -10.143], [0.518, 2.48, -10.143], [2.171, 6.074, -10.066], [1.377, 8.755, -8.925], [4.71, 4.832, -8.761], [2.566, 1.152, -8.764], [2.16, 3.877, -8.524], [0.061, 0.416, -8.476], [3.725, 7.477, -8.399], [1.28, 5.396, -6.976], [2.502, 9.779, -6.947], [3.79, 1.818, -6.934], [5.028, 2.693, -6.942], [-0.009, 6.194, -6.904], [1.242, 1.801, -6.917], [2.507, 2.614, -6.9], [2.573, 6.212, -6.895], [3.752, 8.94, -6.889], [-0.009, 9.735, -6.877], [3.795, 5.344, -6.857], [1.258, 8.929, -6.851], [0.006, 3.569, -5.687], [1.264, 4.449, -5.688], [2.511, 0.023, -5.69], [0.003, 7.139, -5.675], [2.516, 3.566, -5.671], [2.529, 7.127, -5.668], [3.774, 0.893, -5.676], [1.245, 0.883, -5.67], [3.779, 4.425, -5.651], [1.268, 7.994, -5.663], [5.022, 0.015, -5.662], [3.774, 8.015, -5.652], [1.262, 5.341, -4.417], [2.509, 2.669, -4.405], [2.518, 9.794, -4.413], [0.005, 2.671, -4.406], [3.774, 1.785, -4.41], [5.038, 6.228, -4.41], [1.26, 8.904, -4.404], [1.254, 1.775, -4.405], [2.521, 6.226, -4.402], [3.779, 5.337, -4.397], [5.032, 9.79, -4.403], [3.776, 8.909, -4.4], [0.0, 7.121, -3.147], [3.777, 4.451, -3.147], [0.0, 0.0, -3.147], [3.777, 8.011, -3.147], [0.0, 3.561, -3.147], [3.777, 0.89, -3.147], [2.518, 7.121, -3.147], [1.259, 4.451, -3.147], [2.518, 0.0, -3.147], [1.259, 8.011, -3.147], [2.518, 3.561, -3.147], [1.259, 0.89, -3.147], [1.259, 8.902, -1.888], [0.0, 6.231, -1.888], [1.259, 1.78, -1.888], [0.0, 9.792, -1.888], [1.259, 5.341, -1.888], [0.0, 2.67, -1.888], [3.777, 8.902, -1.888], [2.518, 6.231, -1.888], [3.777, 1.78, -1.888], [2.518, 9.792, -1.888], [3.777, 5.341, -1.888], [2.518, 2.67, -1.888], [2.518, 0.0, -0.629], [1.259, 8.011, -0.629], [2.518, 3.561, -0.629], [1.259, 0.89, -0.629], [2.518, 7.121, -0.629], [1.259, 4.451, -0.629], [0.0, 0.0, -0.629], [3.777, 8.011, -0.629], [0.0, 3.561, -0.629], [3.777, 0.89, -0.629], [0.0, 7.121, -0.629], [3.777, 4.451, -0.629], [3.777, 1.78, 0.629], [2.518, 9.792, 0.629], [3.777, 5.341, 0.629], [2.518, 2.67, 0.629], [3.777, 8.902, 0.629], [2.518, 6.231, 0.629], [1.259, 1.78, 0.629], [0.0, 9.792, 0.629], [1.259, 5.341, 0.629], [0.0, 2.67, 0.629], [1.259, 8.902, 0.629], [0.0, 6.231, 0.629], [0.0, 3.561, 1.888], [3.777, 0.89, 1.888], [0.0, 7.121, 1.888], [3.777, 4.451, 1.888], [0.0, 0.0, 1.888], [3.777, 8.011, 1.888], [2.518, 3.561, 1.888], [1.259, 0.89, 1.888], [2.518, 7.121, 1.888], [1.259, 4.451, 1.888], [2.518, 0.0, 1.888], [1.259, 8.011, 1.888], [1.259, 5.341, 3.147], [0.0, 2.67, 3.147], [1.259, 8.902, 3.147], [0.0, 6.231, 3.147], [1.259, 1.78, 3.147], [0.0, 9.792, 3.147], [3.777, 5.341, 3.147], [2.518, 2.67, 3.147], [3.777, 8.902, 3.147], [2.518, 6.231, 3.147], [3.777, 1.78, 3.147], [2.518, 9.792, 3.147], [1.259, 0.889, 4.404], [3.775, 0.883, 4.401], [5.039, 7.116, 4.413], [3.776, 4.444, 4.399], [2.516, 3.556, 4.409], [0.003, 3.558, 4.405], [2.518, 7.123, 4.407], [2.515, -0.006, 4.408], [1.26, 4.45, 4.403], [3.781, 8.006, 4.406], [1.258, 8.01, 4.406], [5.036, 10.679, 4.41], [1.259, 1.783, 5.657], [5.032, 2.669, 5.662], [3.776, 1.774, 5.654], [-0.001, 6.229, 5.675], [3.774, 5.338, 5.656], [2.522, 9.788, 5.673], [1.26, 5.342, 5.664], [2.522, 2.669, 5.671], [2.519, 6.232, 5.667], [1.26, 8.906, 5.664], [3.778, 8.894, 5.67], [5.033, 9.789, 5.677], [5.034, 3.567, 6.912], [3.78, 4.457, 6.914], [3.773, 0.886, 6.913], [2.516, 0.004, 6.923], [1.258, 0.901, 6.919], [1.256, 4.455, 6.927], [2.515, 3.574, 6.926], [2.51, 7.127, 6.929], [0.01, 7.128, 6.934], [1.26, 8.025, 6.931], [3.778, 8.011, 6.943], [0.003, 0.002, 6.943], [3.765, 1.781, 8.161], [5.016, 2.661, 8.165], [1.251, 1.811, 8.174], [3.779, 5.353, 8.177], [2.515, 2.664, 8.184], [1.259, 5.332, 8.197], [0.01, 6.209, 8.185], [2.524, 9.788, 8.195], [1.267, 8.927, 8.203], [2.522, 6.202, 8.197], [3.78, 8.91, 8.221], [-0.002, 9.784, 8.22], [1.258, 0.914, 9.366], [3.758, 4.429, 9.38], [3.763, 0.884, 9.393], [2.539, 7.123, 9.4], [4.982, 3.564, 9.394], [2.497, 0.066, 9.407], [1.299, 7.966, 9.414], [0.035, 7.138, 9.423], [2.523, 3.596, 9.43], [3.785, 7.936, 9.432], [1.23, 4.371, 9.468], [5.026, 0.07, 9.469], [0.083, 10.129, 10.872], [3.924, 2.309, 10.935], [0.67, 5.748, 11.014], [2.092, 9.342, 11.037], [3.124, 4.868, 11.426], [4.631, 8.176, 11.441], [1.278, 1.203, 11.489], [3.84, 0.098, 12.54], [0.446, 3.649, 12.674], [2.165, 7.24, 12.694], [2.896, 2.686, 13.424], [4.571, 6.19, 13.481], [1.203, 9.776, 13.552], [3.707, 8.697, 14.338], [0.347, 1.592, 14.366], [2.031, 5.122, 14.342], [1.139, 7.622, 15.295], [2.855, 0.536, 15.212], [4.513, 4.084, 15.294], [3.631, 6.59, 16.105], [0.267, 10.144, 16.123], [1.969, 3.028, 16.099], [2.774, 9.09, 16.989], [4.448, 1.958, 16.998], [1.086, 5.518, 17.036], [0.236, 8.019, 17.916], [1.91, 0.89, 17.879], [3.585, 4.464, 17.913], [2.72, 6.993, 18.718], [4.4, 10.524, 18.749], [1.018, 3.387, 18.729], [1.858, 9.506, 19.682], [3.492, 2.311, 19.639], [0.117, 5.926, 19.733]]}, "structure_relaxed_in_r2scan": {"lattice_angstrom": [[5.035, 0.0, 0.0], [0.0, 10.682, 0.0], [1.984, 4.905, 31.46]], "species": ["Pd", "Pd", "Pd", "Pd", "Pd", "Pd", "Ta", "Ta", "Ta", "Pd", "Pd", "Pd", "C", "C", "C", "C", "C", "C", "C", "C", "C", "C", "C", "C", "C", "C", "C", "C", "C", "C", "C", "C", "C", "C", "C", "C", "C", "C", "C", "C", "C", "C", "C", "C", "C", "C", "C", "C", "C", "C", "C", "C", "C", "C", "C", "C", "C", "C", "C", "C", "C", "C", "C", "C", "C", "C", "C", "C", "C", "C", "C", "C", "C", "C", "C", "C", "C", "C", "C", "C", "C", "C", "C", "C", "C", "C", "C", "C", "C", "C", "C", "C", "C", "C", "C", "C", "C", "C", "C", "C", "C", "C", "C", "C", "C", "C", "C", "C", "C", "C", "C", "C", "C", "C", "C", "C", "C", "C", "C", "C", "C", "C", "C", "C", "C", "C", "C", "C", "C", "C", "C", "C", "C", "C", "C", "C", "C", "C", "C", "C", "C", "C", "C", "C", "C", "C", "C", "C", "C", "C", "C", "C", "C", "C", "C", "C", "C", "C", "C", "C", "C", "C", "C", "C", "C", "C", "C", "C", "C", "C", "C", "C", "C", "C", "C", "C", "C", "C", "C", "C", "C", "Pd", "Pd", "Pd", "Ta", "Ta", "Ta", "Pd", "Pd", "Pd", "Pd", "Pd", "Pd", "Ta", "Ta", "Ta", "Pd", "Pd", "Pd", "Pd", "Pd", "Pd", "Ta", "Ta", "Ta", "Pd", "Pd", "Pd", "Pd", "Pd", "Pd", "Ta", "Ta", "Ta"], "cartesian_positions_angstrom": [[1.09, 10.657, -10.932], [2.659, 3.469, -10.883], [4.452, 7.06, -10.948], [3.514, 9.583, -10.174], [0.032, 2.485, -10.111], [1.843, 6.119, -10.041], [1.17, 8.656, -8.954], [4.164, 4.92, -8.932], [2.432, 1.188, -8.724], [1.553, 3.936, -8.458], [-0.085, 0.356, -8.49], [3.6, 7.531, -8.447], [1.28, 5.403, -6.917], [2.476, 9.789, -6.947], [3.802, 1.826, -6.952], [5.068, 2.658, -6.908], [-0.006, 6.19, -6.908], [1.272, 1.795, -6.888], [2.518, 2.646, -6.909], [2.552, 6.206, -6.876], [3.733, 8.948, -6.871], [-0.03, 9.743, -6.866], [3.784, 5.346, -6.856], [1.236, 8.93, -6.858], [0.016, 3.571, -5.682], [1.272, 4.454, -5.67], [2.509, 0.028, -5.688], [-0.006, 7.139, -5.688], [2.525, 3.568, -5.676], [2.515, 7.137, -5.668], [3.777, 0.901, -5.677], [1.254, 0.885, -5.661], [3.786, 4.424, -5.662], [1.256, 8.004, -5.666], [5.023, 0.017, -5.662], [3.763, 8.017, -5.659], [1.261, 5.345, -4.406], [2.517, 2.672, -4.411], [2.515, 9.799, -4.416], [0.008, 2.668, -4.405], [3.777, 1.787, -4.408], [5.033, 6.228, -4.415], [1.256, 8.904, -4.402], [1.256, 1.78, -4.398], [2.517, 6.231, -4.406], [3.774, 5.333, -4.402], [5.032, 9.794, -4.401], [3.772, 8.911, -4.399], [0.0, 7.121, -3.147], [3.777, 4.451, -3.147], [0.0, 0.0, -3.147], [3.777, 8.011, -3.147], [0.0, 3.561, -3.147], [3.777, 0.89, -3.147], [2.518, 7.121, -3.147], [1.259, 4.451, -3.147], [2.518, 0.0, -3.147], [1.259, 8.011, -3.147], [2.518, 3.561, -3.147], [1.259, 0.89, -3.147], [1.259, 8.902, -1.888], [0.0, 6.231, -1.888], [1.259, 1.78, -1.888], [0.0, 9.792, -1.888], [1.259, 5.341, -1.888], [0.0, 2.67, -1.888], [3.777, 8.902, -1.888], [2.518, 6.231, -1.888], [3.777, 1.78, -1.888], [2.518, 9.792, -1.888], [3.777, 5.341, -1.888], [2.518, 2.67, -1.888], [2.518, 0.0, -0.629], [1.259, 8.011, -0.629], [2.518, 3.561, -0.629], [1.259, 0.89, -0.629], [2.518, 7.121, -0.629], [1.259, 4.451, -0.629], [0.0, 0.0, -0.629], [3.777, 8.011, -0.629], [0.0, 3.561, -0.629], [3.777, 0.89, -0.629], [0.0, 7.121, -0.629], [3.777, 4.451, -0.629], [3.777, 1.78, 0.629], [2.518, 9.792, 0.629], [3.777, 5.341, 0.629], [2.518, 2.67, 0.629], [3.777, 8.902, 0.629], [2.518, 6.231, 0.629], [1.259, 1.78, 0.629], [0.0, 9.792, 0.629], [1.259, 5.341, 0.629], [0.0, 2.67, 0.629], [1.259, 8.902, 0.629], [0.0, 6.231, 0.629], [0.0, 3.561, 1.888], [3.777, 0.89, 1.888], [0.0, 7.121, 1.888], [3.777, 4.451, 1.888], [0.0, 0.0, 1.888], [3.777, 8.011, 1.888], [2.518, 3.561, 1.888], [1.259, 0.89, 1.888], [2.518, 7.121, 1.888], [1.259, 4.451, 1.888], [2.518, 0.0, 1.888], [1.259, 8.011, 1.888], [1.259, 5.341, 3.147], [0.0, 2.67, 3.147], [1.259, 8.902, 3.147], [0.0, 6.231, 3.147], [1.259, 1.78, 3.147], [0.0, 9.792, 3.147], [3.777, 5.341, 3.147], [2.518, 2.67, 3.147], [3.777, 8.902, 3.147], [2.518, 6.231, 3.147], [3.777, 1.78, 3.147], [2.518, 9.792, 3.147], [1.256, 0.888, 4.406], [3.778, 0.89, 4.405], [5.035, 7.123, 4.406], [3.779, 4.452, 4.402], [2.52, 3.562, 4.4], [-0.002, 3.561, 4.402], [2.515, 7.124, 4.407], [2.519, 0.002, 4.402], [1.258, 4.448, 4.406], [3.776, 8.012, 4.41], [1.257, 8.013, 4.405], [5.034, 10.678, 4.41], [1.26, 1.782, 5.659], [5.034, 2.667, 5.654], [3.775, 1.781, 5.656], [-0.0, 6.232, 5.661], [3.773, 5.347, 5.658], [2.515, 9.792, 5.666], [1.259, 5.344, 5.662], [2.518, 2.672, 5.661], [2.514, 6.236, 5.665], [1.258, 8.901, 5.668], [3.775, 8.904, 5.674], [5.036, 9.788, 5.675], [5.034, 3.563, 6.906], [3.777, 4.457, 6.911], [3.777, 0.883, 6.911], [2.518, -0.001, 6.924], [1.261, 0.888, 6.918], [1.256, 4.442, 6.912], [2.523, 3.568, 6.914], [2.51, 7.125, 6.93], [-0.006, 7.118, 6.929], [1.253, 8.01, 6.931], [3.774, 8.01, 6.941], [-0.002, -0.007, 6.938], [3.781, 1.792, 8.154], [5.035, 2.663, 8.163], [1.268, 1.809, 8.165], [3.765, 5.355, 8.173], [2.526, 2.668, 8.18], [1.246, 5.324, 8.176], [-0.01, 6.206, 8.186], [2.524, 9.777, 8.2], [1.258, 8.909, 8.208], [2.498, 6.208, 8.19], [3.77, 8.895, 8.225], [0.0, 9.779, 8.22], [1.288, 0.918, 9.371], [3.771, 4.442, 9.379], [3.795, 0.895, 9.375], [2.476, 7.108, 9.416], [5.003, 3.583, 9.379], [2.534, 0.084, 9.378], [1.234, 7.955, 9.419], [-0.007, 7.112, 9.409], [2.529, 3.595, 9.407], [3.751, 7.93, 9.473], [1.246, 4.373, 9.414], [5.064, 0.072, 9.441], [0.211, 10.247, 10.886], [4.046, 2.301, 10.974], [1.136, 5.765, 10.982], [2.389, 9.474, 11.045], [3.512, 4.867, 11.486], [4.98, 8.243, 11.363], [1.492, 1.261, 11.546], [4.1, 0.137, 12.617], [0.726, 3.672, 12.645], [2.544, 7.297, 12.686], [3.188, 2.714, 13.498], [4.963, 6.288, 13.458], [1.484, 9.775, 13.588], [4.053, 8.732, 14.353], [0.691, 1.608, 14.407], [2.408, 5.159, 14.294], [1.501, 7.642, 15.307], [3.191, 0.539, 15.238], [4.886, 4.127, 15.255], [3.974, 6.629, 16.115], [0.587, 10.157, 16.157], [2.317, 3.082, 16.118], [3.102, 9.113, 17.055], [4.804, 1.991, 17.011], [1.448, 5.553, 17.006], [0.567, 8.03, 17.946], [2.259, 0.916, 17.882], [3.972, 4.502, 17.893], [3.034, 7.0, 18.758], [4.715, 10.551, 18.798], [1.413, 3.453, 18.726], [2.162, 9.515, 19.728], [3.864, 2.374, 19.638], [0.477, 5.953, 19.737]]}}], "notes_on_the_results": {"notes": ["the relaxation of cell 2 stopped before it had settled, so those values aren't a fully relaxed interface's"]}, "run_times": ["structure search with the learned potential PET-MAD, 3 runs (162 to 214 atoms): 887 to 1,236 s each on 16 vCPUs (AMD EPYC).", "r²SCAN relaxation in our DFT code, 2 runs (162 to 214 atoms): 187 to 1,805 s each on 16 vCPUs (AMD EPYC, Intel Xeon).", "r²SCAN single point in our DFT code (162 atoms): 471 s on 16 vCPUs (Intel Xeon).", "r²SCAN single point in our DFT code (214 atoms): 175 s on 16 vCPUs (AMD EPYC)."]}